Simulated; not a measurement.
{"title": "Diffusion of Nb through Ni₂Al₃, by Ni vacancies", "series": ["Guests in Ni₂Al₃, on the Ni site", "Nb in intermetallic compounds, on a host atom's site"], "method": "Plane-wave PAW DFT in our DFT code, in a neutral periodic cell of the ideal crystal, of fixed size, at 0 K, with no zero-point energy or spin–orbit coupling. The learned potential PET-MAD-S 1.6 proposed starting structures, and gives none of the values. r²SCAN relaxed them with quicker settings: a 2×2×2 k-mesh, a smearing of 0.2 eV, coarser grids, larger cores for a host's late metals, and plane waves that fade out around 390 eV. r²SCAN's energies are single points at those structures, on a 6×6×6 mesh (interpolated from a coarser one) with that cutoff at 510 eV and a search for lower electronic and magnetic states, and are extrapolated from a smearing of 0.1 eV to none. PBEsol, RPBE and optB86b-vdW gave single points on the coarse mesh, with spin only where r²SCAN has moments and with those structures stretched to each one's own lattice, and take r²SCAN's correction for the mesh.", "search": "The potential found 45 forms and tried 116 paths between them. r²SCAN then made 24 relaxations, screened the saddles that could matter by single points, and made 13 climbing-image elastic bands, from bent starts. No saddle's vibrations were calculated. The search allows one vacancy, within 5.8 Å of the guest, and at most one host atom on a wrong site, so it leaves out clusters of vacancies. This is diffusion through the perfect lattice, while in a real film grain boundaries are often much faster.", "definitions": "The migration barrier is the highest saddle of the lowest path found on which the guest can travel without end, over the defect's lowest form. The pair has to travel as a whole, so the vacancy must also get round the guest, or leave it and come back. A binding energy is positive where the two attract. The activation energies are the highest saddle over the lone guest on its site, with and without the cost of making the vacancy, and hold at low temperature while few guests are paired. But where a vacancy costs less than the binding energy, most guests on these sites are paired in equilibrium, so the one with equilibrium vacancies counts from the pair, and equals the migration barrier. Clusters aren't allowed for. A guest that prefers another sort of site has to pay that difference too. A removed host atom goes to a reservoir at either of two limits. Each is where the host meets that pure element (face-centred cubic Ni; face-centred cubic Al) or, if that comes first, where the other element's vacancies cost nothing. Each method has its own limits, which are named as in r²SCAN. These are outer bounds, which ignore antisites, the host's other compounds and any that the guest would form. A relaxation volume is by how much the defect would swell the crystal at a fixed shape (which the bulk modulus also assumes), and directions are on the conventional cell's three axes.", "known_errors": "Against measurements, the main method's activation energies with equilibrium vacancies, taken at a pure element's chemical potential or midway between the two and not at these records' narrower limits, were 51% off on average (2.25 eV, and at worst 101% too high, for Mo in MoSi₂) for 10 cases in TiC, ZrC, NbC, NiAl, MoSi₂, TiSi₂, CoSi₂ and TiN, and 9 were too high. That misses our mark for the values. The other functionals erred alike. The cell's size and the search's limits explain a part. The rest, which wasn't tested, is probably that real samples are off stoichiometry, and diffuse by clusters of defects or along boundaries. So diffusion in a real film may be many decades faster. The barrier wasn't checked apart from the other terms. In tests, a final mesh 1.6 times as dense moved 9 barriers by 0.01 eV on average (0.4% of their size, and 0.03 eV at most), and 21 vacancies' formation energies by 0.03 eV on average (1.4% of their size, and 0.13 eV at most). Cells of twice the size moved 14 barriers by 0.09 eV on average (3.0% of their size, and 0.39 eV at most), and 12 vacancies' formation energies by 0.07 eV on average (2.3% of their size, and 0.29 eV at most). VASP in our DFT code's place moved 7 barriers by 0.01 eV on average (0.3% of their size, and 0.02 eV at most), and 4 vacancies' formation energies by 0.01 eV on average (0.3% of their size, and 0.02 eV at most). The search can miss a lower path or form. Of 53 routes that a test searched again, twice as hard and with other potentials, 4 ended with a saddle or a resting form over 0.1 eV lower, and 2 with one that much higher, by up to 23% of the barrier. Binding energies are less sure in proportion. The denser mesh moved 7 of them by 0.03 eV on average (9% of their size, and 0.06 eV at most), and the larger cells moved 10 by 0.04 eV (10%, and 0.14 eV at most).", "doubts": ["Some of these results are doubtful; see the notes after them."], "host": {"name": "Ni₂Al₃", "structure": "Ni₂Al₃ type", "space_group": "P-3m1 (164)", "r²SCAN lattice constants, Å": [4.005, 4.005, 4.869], "r²SCAN bulk modulus, GPa": 145, "supercell": "90 sites, at least 11.96 Å from their images", "formation energy, eV per atom": {"r²SCAN": -0.64, "PBEsol": -0.62, "RPBE": -0.6, "optB86b-vdW": -0.62}, "r²SCAN mean Bader charges, e": {"Ni": -2.75, "Al": 1.83}, "r²SCAN chemical potentials, in eV from the pure elements'": {"Ni-rich": {"Ni": 0.0, "Al": -1.06}, "Al-rich": {"Ni": -1.6, "Al": 0.0}}}, "values": {"migration barrier, eV": {"r²SCAN": 2.42, "PBEsol": 2.3, "RPBE": 2.11, "optB86b-vdW": 2.21}, "vacancy's formation energy, eV": {"against pure Ni": {"r²SCAN": 2.1, "PBEsol": 2.05, "RPBE": 1.93, "optB86b-vdW": 1.96}, "Ni-rich": {"r²SCAN": 2.1, "PBEsol": 2.05, "RPBE": 1.93, "optB86b-vdW": 1.96}, "Al-rich": {"r²SCAN": 0.5, "PBEsol": 0.5, "RPBE": 0.44, "optB86b-vdW": 0.42}}, "activation energy with equilibrium vacancies, eV": {"Ni-rich": {"PBEsol": 2.89, "RPBE": 2.73, "optB86b-vdW": 2.81}, "Al-rich": {"r²SCAN": 2.42, "PBEsol": 2.3, "RPBE": 2.11, "optB86b-vdW": 2.21}}, "binding energy of the lowest pair, eV": {"PBEsol": 1.45, "RPBE": 1.31, "optB86b-vdW": 1.35}, "activation energy at a fixed concentration of vacancies, eV": {"PBEsol": 0.84, "RPBE": 0.8, "optB86b-vdW": 0.85}, "r²SCAN binding energy of a pair 4.15 Å apart, partly with the quicker settings, eV": 0.3, "the path's highest hop that moves the guest": {"in which": "the guest moves 2.58 Å", "its top over the lowest pair, eV": {"r²SCAN": 2.09, "PBEsol": 2.06, "RPBE": 1.95, "optB86b-vdW": 1.99}}, "directions": "That barrier is for travel within the (0 0 1) plane or any equivalent. A vacancy that goes further than 5.8 Å from the guest wasn't tried, and might open more directions at that barrier.", "migration barrier in all three dimensions (an upper bound), eV": {"r²SCAN": 2.92, "PBEsol": 2.77, "RPBE": 2.55, "optB86b-vdW": 2.64}}, "rates": {"about": "Each is log₁₀ of a rate in s⁻¹, as ν exp(−E/kT) with that functional's energy. ν is 5.2 THz, the frequency in a sine-shaped well of the limiting hop's r²SCAN height, length and mass. That leaves out the entropy and the number of equivalent hops, which can add two or more decades, and an error of 0.1 eV is 0.75 decades at 400 °C.", "one pair's passages over the highest saddle": {"100 °C": {"r²SCAN": -19.9, "PBEsol": -18.3, "RPBE": -15.8, "optB86b-vdW": -17.1}, "400 °C": {"r²SCAN": -5.4, "PBEsol": -4.5, "RPBE": -3.1, "optB86b-vdW": -3.8}, "800 °C": {"r²SCAN": 1.4, "PBEsol": 1.9, "RPBE": 2.8, "optB86b-vdW": 2.4}}}, "the lowest form, in r²SCAN": {"form": "The guest lies off the sites, 2.38 Å from the nearest. Empty sites: Ni (3.9 Å from the guest), Ni (3.9 Å from the guest).", "guest's nearest atoms' distances, Å": {"Al": [2.59, 2.59, 2.6, 2.61, 2.61, 2.61, 2.7, 2.76], "Ni": [2.81, 2.81, 2.85, 2.85, 2.87, 2.9]}, "guest's Bader charge, e": -0.33, "guest's Bader volume, Å³": 18.0, "guest's moment, μB": 0.0, "relaxation volume, Å³": 8.2, "atoms around the guest (x y z from it, Å)": "Al -2.13 -1.23 0.82; Al 2.13 -1.23 0.82; Al 0.00 2.52 0.67; Al 0.00 -2.49 -0.78; Al -2.15 1.24 -0.81; Al 2.15 1.24 -0.81; Al 0.00 -0.13 2.70; Al 0.00 0.03 -2.76; Ni -1.96 1.16 1.65; Ni 1.96 1.16 1.65; Ni -1.96 -1.12 -1.74; Ni 1.96 -1.12 -1.74; Ni 0.00 -2.34 1.66; Ni 0.00 2.29 -1.78"}, "the highest saddle, in r²SCAN": {"on a hop in which": "an atom of Ni moves 2.7 Å", "that atom's nearest atoms' distances, Å": {"Al": [2.23, 2.25, 2.28, 2.36], "Nb": [2.76]}, "guest's nearest atoms' distances, Å": {"Al": [2.58, 2.58, 2.6, 2.63, 2.65, 2.66, 2.81, 2.83], "Ni": [2.64, 2.76, 2.82, 2.93, 2.99, 2.99]}, "guest's Bader charge, e": -0.32, "guest's Bader volume, Å³": 18.6, "guest's moment, μB": 0.0, "relaxation volume, Å³": 13.3, "atoms around the guest (x y z from it, Å)": "Al -0.07 2.52 0.52; Al -2.21 -1.18 0.63; Al 0.04 -2.44 -0.88; Al 2.07 1.28 -1.01; Ni 1.88 1.07 1.52; Al 2.39 -1.09 0.35; Al -2.15 1.23 -0.96; Ni 0.94 -1.64 2.02; Al -0.45 -0.07 2.77; Ni -2.07 1.19 1.51; Al -0.01 0.03 -2.83; Ni -1.96 -1.13 -1.86; Ni -0.03 2.29 -1.92; Ni 1.96 -1.12 -1.96"}, "path": {"about": "Energies here are r²SCAN's with the quicker settings, over form A, which is the lowest with the final ones. These hops can be repeated without end, and each round advances the guest by 3.47 Å along [2 1 0] on average.", "forms": {"A": {"energy, eV": 0.0, "form": "The guest lies off the sites, 2.38 Å from the nearest. Empty sites: Ni (3.9 Å from the guest), Ni (3.9 Å from the guest)."}, "B": {"energy, eV": 0.07, "form": "The guest lies off the sites, 2.19 Å from the nearest. Empty sites: Ni (2.7 Å from the guest), Ni (3.7 Å from the guest)."}, "C": {"energy, eV": 0.22, "form": "The guest lies off the sites, 2.33 Å from the nearest. Empty sites: Ni (2.8 Å from the guest), Ni (3.8 Å from the guest)."}, "D": {"energy, eV": 1.7, "form": "The guest is on a site of Ni, 0.62 Å from its centre. Empty or shared sites: Al (1.9 Å from the guest), Ni (2.3 Å from the guest). An atom of Al (2.6 Å from the guest) lies off the sites, 2.34 Å from an atom of Ni."}}, "hops": [{"from": "A", "to": "B", "in which": "an atom of Ni moves 2.69 Å", "top, eV": 1.99}, {"from": "B", "to": "A", "in which": "an atom of Ni moves 2.69 Å", "top, eV": 1.99}, {"from": "A", "to": "C", "in which": "an atom of Ni moves 2.7 Å", "top, eV": 2.42}, {"from": "C", "to": "D", "in which": "the guest moves 2.58 Å", "top, eV": 2.14}, {"from": "D", "to": "C", "in which": "the guest moves 2.58 Å", "top, eV": 2.14}, {"from": "C", "to": "A", "in which": "an atom of Ni moves 2.7 Å", "top, eV": 2.42}]}, "notes_on_the_results": {"doubts": ["In r²SCAN the guest and a vacancy on the Ni sites still attract by 0.30 eV when 4.15 Å apart. If that comes from the cell's size, that site's solution, binding and activation energies are off by up to as much.", "A host atom's hop limits the path, and atoms can take wrong sites well under its top. Cycles with two host atoms on wrong sites weren't tried, so the barrier is an upper bound."]}, "run_times": ["r²SCAN relaxation of the perfect supercell, in our DFT code (90 atoms): 26 s on 16 vCPUs (AMD EPYC).", "r²SCAN single points at the full cutoff, on the fine mesh with a search for lower electronic states, and on the coarse mesh, in our DFT code, 10 runs (89 to 90 atoms): 25 to 39 s each on one H100.", "single points in PBEsol, RPBE, optB86b-vdW, in our DFT code, 4 runs (89 to 90 atoms): 9 to 31 s each on one H100.", "relaxations of a reference crystal or molecule in each functional, in our DFT code, 8 runs (1 to 5 atoms): 6 to 34 s each on 8 vCPUs (AMD EPYC, Intel Xeon).", "a search for forms and paths with the learned potential PET-MAD-S 1.6, which only proposes structures (89 atoms): 1,784 s on 8 vCPUs (AMD EPYC).", "a stretch of the search for the lowest path, which is many r²SCAN relaxations and elastic bands, in our DFT code (89 atoms): 173 s on one H100.", "a search for single sites' forms with the learned potential PET-MAD-S 1.6, which only proposes structures, 2 runs (89 to 90 atoms): 73 to 301 s each on 4 vCPUs (AMD EPYC).", "r²SCAN relaxations of one site, in our DFT code, 2 runs (89 to 90 atoms): 50 to 133 s each on 8 vCPUs (AMD EPYC, AMD EPYC 9755)."]}